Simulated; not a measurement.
{"defect": "As in place of Ga (an antisite)", "place": "9.1 Å into the In₀.₅Ga₀.₅As from interface 2, the lower (110) face of In₀.₅Ga₀.₅As under Al₂O₃", "stack": "Al₂O₃ on In₀.₅Ga₀.₅As(110)", "series": ["As on the Ga site of In₀.₅Ga₀.₅As in a stack of Al₂O₃ on In₀.₅Ga₀.₅As(110), by its depth at interface 2, the lower (110) face of In₀.₅Ga₀.₅As under Al₂O₃"], "model": "The clean cell has 262 atoms and is 11.8 × 12.5 Å in the plane. It repeats 18 Å of In₀.₅Ga₀.₅As and 12 Å of amorphous Al₂O₃, with no vacuum. The cell is a periodic stack of 18 Å of In₀.₅Ga₀.₅As(110), at its own r²SCAN lattice in the plane, and 12 Å of amorphous Al₂O₃, of about 3.2 g/cm³. The alloy is ordered, with In and Ga in alternate (110) planes, and Ga in the outer ones. The channel's two faces have 8 Ga–O, 4 As–Al, 2 Ga–H and 2 As–H bonds. The film has just enough oxygen to close every shell. The learned potentials NEP89 and PET-MAD melted the film and cooled it over about 110 ps, with restraints that kept the faces' chosen bonds, the layers and a small dipole, and kept it from crystallising. It was chosen from several such quenches for a clean gap and a weak field in the channel, in r²SCAN. r²SCAN made and undid 12 defects in it, to let it settle, and relaxed its atoms and its period. A real interface has many local structures, and this is only one model. Its faces' As was allowed to bond to the film's metal but not to O, which sets a large dipole. Six As and two Ga atoms there are threefold. In HSE06 the film's bands, and probably its defects' levels with them, lie 1.5 eV lower against the channel than on a cation-terminated (001) face, and the barrier for electrons is 1.2 eV in place of 2.8. Measured barriers are nearer the latter.", "method": "Plane-wave PAW DFT in our DFT code, with waves that fade out about a cutoff of 510 eV and end at 561, the one k-point (¼, ¼, ¼) and 0.01 eV of Gaussian smearing. The meta-GGA r²SCAN and the screened hybrid HSE06 each relaxed all the atoms, at a fixed lattice. The learned potential PET-MAD, which knows no charge, relaxed 46 starts near this site and proposed 16 forms. Rough neutral single points, and then the relaxed states' orbitals, suggested which charges could be stable with the Fermi level between about -0.2 and 1.2 eV on HSE06's scale below. No charge past ±4 was tried, nor past ±2 in a cell that differs from the clean one only by an O atom or an added H. r²SCAN relaxed the likeliest forms, and some that were built by rule, with the charge +2, +1, 0, −1 or −2. In each charge that it held, it also relaxed any new form among the lowest two that another learned potential found from those forms and 32 or more distortions. That search had two rounds, whose starts and forms are counted together, repeats included. The second had more and other distortions, and handed up to twice as many forms to r²SCAN. HSE06 relaxed the lowest of them and further starts, with the charge +2, +1, 0, −1 or −2. Each charge's lowest state was then solved again, in every functional, with a free spin and a search for lower electronic states. A charge counts only if it stays at the defect. Its periodic images are removed by this study's own solution of Komsa and Pasquarello's model, with a Gaussian charge and a fitted dipole between layers of calculated permittivity, lined up at the far atoms. As a check, HSE06 relaxed each state again in a cell of twice the area, without that search. A layer's band edges are calculated apart, in the same functional on a k-mesh, and lined up by the potential at its inner atoms. They are the bulk material's, and lack a thin layer's confinement, though a monolayer's are those of the lone sheet. A crystal's have r²SCAN's shift from spin–orbit coupling, which nothing else has, and a glass's lie in the tails of its bands. No energy has vibrations or temperature.", "known_errors": "Against 10 measured levels of dangling bonds at Si and SiC under SiO₂, HSE06 was 0.58 eV off on average (28% of the gap). That failed our check, as it did no better between like cases than predicting no change. On Si its +1/0 levels were on average 0.31 eV too low (28%), and its 0/−1 levels 0.13 eV too high (12%). On SiC those of a C adatom over a second-layer C, which may not be the measured centre, were 2.01 eV too high (62%). Against 46 measured levels of main-group defects in bulk crystals, placed in the middle of such stacks' channels, HSE06 gave a value for 43, and was 0.13 eV off on average (7% of the gap). That missed our marks, but beat predicting no change between like cases. Against 24 measured levels of transition metals placed likewise, HSE06 was 0.18 eV off on average (13% of the gap). That passed our check. Against 9 measured levels in insulators, which are less surely assigned, HSE06 gave a value for 7, and was 0.54 eV off on average (8% of the insulator's calculated gap), mostly too low. That missed our marks, but beat predicting no change between like cases. Against 36 measured valence offsets at insulators, HSE06 was 0.73 eV off on average (36% of their size), mostly too low. That missed our marks, but beat predicting no change between like cases. HSE06's isotropic hyperfine couplings were a median of 22% from 9 measured ones. That missed our marks, but beat predicting no change between like cases. This stack's HSE06 barrier for holes from In₀.₅Ga₀.₅As into amorphous Al₂O₃, as a mean over its interfaces, is 1.04 eV (39%) over one laboratory's measurement. This stack's HSE06 barrier for electrons from the valence edge of In₀.₅Ga₀.₅As into amorphous Al₂O₃, as a mean over its interfaces, is 1.63 eV (48%) under the median of 2 laboratories' measurements. A 4×4 k-mesh moved r²SCAN's formation energies of seven defects by up to 0.03 eV (about 1%) in a stack on Si that is 12 Å wide, and a Si vacancy's by 0.18 eV (about 5%) in one of 11 Å. The search for forms had one round unless the method says two, and it can miss a lower one, above all in a glass. After one round, a harder search put some charge over 0.1 eV lower in r²SCAN in 18 of 70 random defects, by 0.55 eV on average (19% of those formation energies) and up to 1.3. After two, a third round did so in 8 of 50 others, by 0.47 eV on average (23% of those formation energies) and up to 1.0. A state with fewer than two unpaired electrons had our DFT code's light search for lower electronic states, and its standard one lowered none of 180 such states. In 139 defects, VASP's r²SCAN levels on the same structures differed by 0.02 eV on average (0.8% of the first layer's HSE06 gap).", "notes": ["At a level outside the gap of In₀.₅Ga₀.₅As, one of the two charges would in time give its carrier to those bands. It stays at the defect here, since this thin cell's gap is wider or its own atoms hold it."], "conventions": "Edges, levels and orbitals count from each functional's own valence edge of In₀.₅Ga₀.₅As, where that layer comes nearest to the defect. A formation energy has the Fermi level there, and exchanges atoms with grey As and α-Ga. A solid element has its r²SCAN structure, with rVV10 for As, a dense k-mesh, and no spin unless it's Cr, Mn, Fe, Co or Ni. A hybrid's energy for a metal is a doubtful zero, as the program often warned there of an unstable state, and its search lowered Co and Ni by 0.1 to 0.3 eV an atom. Atoms keep their numbers in the clean stack. The near atoms' places count from the defect's centre, with z across the layers. Each is at its periodic image nearest that, so a bond may cross the cell's edge. An IAO charge is an atom's charge in our DFT code's intrinsic atomic orbitals. A distortion includes any shift of whole layers against each other, which so small a cell can exaggerate.", "the_site_in_the_clean_stack_in_HSE06": {"atoms": [{"atom": "Ga58", "bonds_angstrom": ["As 2.467", "As 2.479", "As 2.487", "As 2.489"], "bond_angles_degrees": [106.2, 107.4, 107.4, 108.9, 113.4, 113.6], "iao_charge": 0.1}]}, "band_edges_eV": {"HSE06": {"In₀.₅Ga₀.₅As": {"valence": 0.0, "conduction": 0.52}, "amorphous Al₂O₃": {"valence": -3.37, "conduction": 2.07}}, "HISS": {"In₀.₅Ga₀.₅As": {"valence": 0.0, "conduction": 0.84}, "amorphous Al₂O₃": {"valence": -3.93, "conduction": 2.58}}, "TASK": {"In₀.₅Ga₀.₅As": {"valence": 0.0, "conduction": 0.83}, "amorphous Al₂O₃": {"valence": -2.97, "conduction": 3.15}}, "r²SCAN": {"In₀.₅Ga₀.₅As": {"valence": 0.0, "conduction": 0.19}, "amorphous Al₂O₃": {"valence": -2.73, "conduction": 1.64}}, "G₀W₀ from HSE06, in the bulk crystal, on HSE06's scale, with no like correction to the defect's levels": {"known_error": "G₀W₀'s edges aren't shown to be better than the hybrids'. It has no vertex terms or vibrations, its gap of Si is 1.41 eV, or 26% over the 1.12 measured at room temperature, and a start from r²SCAN made seven crystals' gaps 6 to 15% narrower.", "In₀.₅Ga₀.₅As": {"valence": -0.53, "conduction": 0.14}}}, "lowest held charges as the Fermi level rises through the gap of In₀.₅Ga₀.₅As": {"HSE06": ["+2", "+1"], "HISS": ["+2", "+1", "0"], "TASK": ["+2", "+1", "0"], "r²SCAN": ["+1"]}, "charge_transition_levels": [{"charges": "+2/+1", "eV": {"HSE06": 0.19, "HISS": 0.32, "TASK": 0.1, "r²SCAN": -0.07}, "against In₀.₅Ga₀.₅As": {"in the gap": ["HSE06", "HISS", "TASK"], "under the valence edge": ["r²SCAN"]}, "in_HSE06": {"both_charges_can_be_the_lowest": true, "mass_weighted_distortion_angstrom_root_u": 2.5, "from the edges of In₀.₅Ga₀.₅As, eV": {"over_valence": 0.19, "under_conduction": 0.33}, "from the edges of amorphous Al₂O₃, eV": {"over_valence": 3.55, "under_conduction": 1.88}, "at the fixed atoms of charge +2": {"vertical_level_eV": 0.38, "relaxation_energy_eV": 0.2}, "at the fixed atoms of charge +1": {"vertical_level_eV": 0.0, "relaxation_energy_eV": 0.19}, "eV in a cell of twice the area": 0.2}}, {"charges": "+1/0", "eV": {"HSE06": 0.53, "HISS": 0.69, "TASK": 0.51, "r²SCAN": 0.3}, "against In₀.₅Ga₀.₅As": {"over the conduction edge": ["HSE06", "r²SCAN"], "in the gap": ["HISS", "TASK"]}, "in_HSE06": {"both_charges_can_be_the_lowest": true, "mass_weighted_distortion_angstrom_root_u": 2.5, "from the edges of In₀.₅Ga₀.₅As, eV": {"over_valence": 0.53, "under_conduction": -0.01}, "from the edges of amorphous Al₂O₃, eV": {"over_valence": 3.9, "under_conduction": 1.54}, "at the fixed atoms of charge +1": {"vertical_level_eV": 0.68, "relaxation_energy_eV": 0.14}, "at the fixed atoms of charge 0": {"vertical_level_eV": 0.39, "relaxation_energy_eV": 0.14}, "eV in a cell of twice the area": 0.51}}], "U = E(q+1) + E(q−1) − 2E(q), in eV, by q": {"+1": {"HSE06": 0.35, "HISS": 0.38, "TASK": 0.42, "r²SCAN": 0.36}, "0": {"r²SCAN": 0.95}}, "charge_states": [{"charge": "+2", "formation_energy_eV": {"HSE06": 1.65, "HISS": 1.59, "r²SCAN": 2.04}, "in_HSE06": {"net_spin_moment_mu_B": 0, "atoms": [{"atom": "As263", "bonds_angstrom": {"As70": 2.468, "As47": 2.481, "As57": 2.488, "As60": 2.498}, "bond_angles_degrees": [106.1, 107.5, 107.7, 108.9, 113.1, 113.7], "iao_charge": 0.33}], "new_bonds_angstrom": {"As47–As263": 2.48, "As57–As263": 2.49, "As60–As263": 2.5, "As70–As263": 2.47}, "largest_move_of_a_host_atom_angstrom": {"within 5 Å": 0.13, "beyond": 0.18}, "localised_orbitals": [{"eV": 0.33, "spin": "both", "filling": 0.0, "share_on_the_near_atoms": 0.74, "largest_shares": {"As57": 0.13, "As60": 0.13, "As263": 0.11, "As47": 0.11}}], "included_correction_for_periodic_images_eV": 0.2, "near_atoms_angstrom": {"As263": [0.05, -0.03, 0.01], "As57": [-1.32, 2.04, 0.08], "As47": [1.41, -0.03, -2.06], "As60": [-1.33, -2.12, 0.01], "As70": [1.39, -0.03, 2.08], "In46": [-2.93, 2.02, -2.04], "Ga84": [-0.14, -0.01, 4.13], "Ga36": [-0.04, -0.04, -4.15], "Ga56": [0.14, 4.16, 0.05], "In48": [-2.93, -2.1, -2.13], "In69": [-2.94, -2.11, 2.15], "In67": [-2.96, 2.03, 2.21], "In40": [3.04, 2.1, -2.04], "Ga59": [0.13, -4.24, 0.04], "In61": [3.04, 2.1, 2.1], "In63": [3.03, -2.16, 2.07], "In42": [3.02, -2.17, -2.07]}}, "change of HSE06's formation energy in a cell of twice the area, eV": -0.01}, {"charge": "+1", "formation_energy_eV": {"HSE06": 1.84, "HISS": 1.91, "r²SCAN": 1.97}, "in_HSE06": {"net_spin_moment_mu_B": 1, "atoms": [{"atom": "As263", "bonds_angstrom": {"As70": 2.516, "As47": 2.548, "As60": 2.574, "As57": 2.577}, "bond_angles_degrees": [105.7, 106.7, 107.6, 109.4, 112.2, 115.3], "iao_charge": 0.25}], "new_bonds_angstrom": {"As47–As263": 2.55, "As57–As263": 2.58, "As60–As263": 2.57, "As70–As263": 2.52}, "largest_move_of_a_host_atom_angstrom": {"within 5 Å": 0.1, "beyond": 0.11}, "hirshfeld_spins": {"As57": 0.18, "As60": 0.17, "As47": 0.13, "As70": 0.1}, "hyperfine_couplings_MHz": [{"atom": "As263", "isotope": "As-75", "isotropic": 2641.8, "principal_values": [2633.6, 2639.2, 2652.5]}, {"atom": "As57", "isotope": "As-75", "isotropic": 236.6, "principal_values": [173.8, 175.0, 361.0]}, {"atom": "As60", "isotope": "As-75", "isotropic": 240.4, "principal_values": [182.5, 183.6, 354.9]}, {"atom": "As47", "isotope": "As-75", "isotropic": 148.2, "principal_values": [101.9, 102.5, 240.4]}], "localised_orbitals": [{"eV": 0.05, "spin": "up", "filling": 1.0, "share_on_the_near_atoms": 0.75, "largest_shares": {"As57": 0.15, "As60": 0.14, "As47": 0.11, "As263": 0.11}}, {"eV": 0.64, "spin": "down", "filling": 0.0, "share_on_the_near_atoms": 0.73, "largest_shares": {"As57": 0.14, "As60": 0.13, "As47": 0.11, "As263": 0.11}}], "included_correction_for_periodic_images_eV": 0.04, "near_atoms_angstrom": {"As263": [0.01, -0.02, 0.01], "As70": [1.4, -0.02, 2.1], "As47": [1.45, -0.03, -2.1], "As57": [-1.37, 2.15, 0.09], "As60": [-1.36, -2.2, 0.02], "Ga84": [-0.12, 0.0, 4.11], "In46": [-2.94, 2.06, -2.02], "Ga36": [-0.01, -0.04, -4.13], "Ga56": [0.08, 4.17, 0.05], "In48": [-2.93, -2.12, -2.1], "In69": [-2.95, -2.13, 2.13], "In40": [3.03, 2.09, -2.06], "In61": [3.02, 2.09, 2.1], "In63": [3.01, -2.14, 2.08], "In67": [-2.98, 2.07, 2.2], "Ga59": [0.08, -4.24, 0.04], "In42": [3.02, -2.16, -2.09]}}, "change of HSE06's formation energy in a cell of twice the area, eV": 0.0}, {"charge": "0", "formation_energy_eV": {"HSE06": 2.37, "HISS": 2.6, "r²SCAN": 2.26}, "in_HSE06": {"net_spin_moment_mu_B": 0, "atoms": [{"atom": "As263", "bonds_angstrom": {"As70": 2.567, "As60": 2.611, "As47": 2.62, "As57": 2.625}, "bond_angles_degrees": [105.3, 106.0, 107.5, 110.2, 112.6, 115.3], "iao_charge": 0.21}], "new_bonds_angstrom": {"As47–As263": 2.62, "As57–As263": 2.62, "As60–As263": 2.61, "As70–As263": 2.57}, "largest_move_of_a_host_atom_angstrom": {"within 5 Å": 0.17, "beyond": 0.05}, "localised_orbitals": [{"eV": 0.43, "spin": "both", "filling": 1.0, "share_on_the_near_atoms": 0.75, "largest_shares": {"As57": 0.14, "As60": 0.13, "As47": 0.13, "As263": 0.1}}], "included_correction_for_periodic_images_eV": 0.0, "near_atoms_angstrom": {"As263": [0.0, 0.0, 0.0], "As70": [1.4, -0.01, 2.15], "As60": [-1.38, -2.21, 0.03], "As47": [1.48, -0.02, -2.16], "As57": [-1.42, 2.21, 0.11], "Ga84": [-0.11, 0.01, 4.12], "In46": [-2.95, 2.08, -2.0], "Ga36": [0.02, -0.03, -4.15], "Ga56": [0.03, 4.17, 0.04], "In48": [-2.93, -2.13, -2.08], "In63": [2.99, -2.11, 2.09], "In61": [3.0, 2.08, 2.11], "In69": [-2.97, -2.13, 2.11], "Ga59": [0.03, -4.22, 0.04], "In40": [3.02, 2.08, -2.09], "In42": [3.01, -2.13, -2.12], "In67": [-3.0, 2.11, 2.18]}}, "change of HSE06's formation energy in a cell of twice the area, eV": -0.02, "higher_forms_without_the_electronic_search": {"r²SCAN": [{"eV_higher": 0.3, "net_spin_moment_mu_B": 0, "new_bonds_angstrom": {"As47–As263": 2.5, "As57–As263": 2.46, "As70–As263": 2.48}}, {"eV_higher": 0.38, "net_spin_moment_mu_B": 0, "new_bonds_angstrom": {"As57–As263": 2.49, "As60–As263": 2.5, "As70–As263": 2.45}}]}}], "HSE06's levels beyond that range, without the electronic search, eV": {"0/−1": 1.49, "0/−2": 1.44}, "agreement_of_the_functionals": {"formation_energies_of_one_sign": "3 of 3"}, "run_times": ["r²SCAN relaxation in our DFT code (262 atoms): 150 s on 16 vCPUs (AMD EPYC).", "search of the defect's forms with the learned potential PET-MAD, 2 runs (262 atoms): 95 to 155 s each on 16 vCPUs (Intel Xeon).", "r²SCAN single point with a search for lower states in our DFT code (262 atoms): 126 s on 32 vCPUs (AMD EPYC).", "r²SCAN rough single points on the proposed forms in our DFT code, 2 runs (262 atoms): 187 to 292 s each on 16 vCPUs (Intel Xeon).", "r²SCAN relaxation in our DFT code, 29 runs (262 atoms): 14 to 52 s each on one H100.", "relaxations with a learned potential, and not DFT, 10 runs (262 atoms): 4 to 13 s each on one shared H100.", "r²SCAN single point with a search for lower states in our DFT code, 5 runs (262 atoms): 16 to 29 s each on one H100.", "HSE06 relaxation in our DFT code, 2 runs (262 to 524 atoms): 30 to 64 s each on one H200.", "HSE06 single point with a search for lower states in our DFT code (262 atoms): 59 s on one H200.", "HSE06 relaxation in our DFT code, 8 runs (262 to 524 atoms): 23 to 112 s each on one H100.", "HSE06 single point with a search for lower states in our DFT code, 7 runs (262 atoms): 57 to 72 s each on one H100.", "HISS single point with a search for lower states in our DFT code, 4 runs (262 atoms): 72 to 100 s each on one H100.", "TASK single point with a search for lower states in our DFT code, 3 runs (262 atoms): 16 to 23 s each on one H100.", "TASK single point with a search for lower states in our DFT code (262 atoms): 118 s on 32 vCPUs (AMD EPYC)."]}